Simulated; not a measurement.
{"formula": "Ag3PSe4", "space_group": "I-42m", "property": "effective masses", "method": {"name": "r²SCAN+rVV10 without spin–orbit coupling or phonons, as the bare bands' conductivity masses, averaged over each edge's carriers at 300 K", "program": "The DFT code and BoltzTraP2 26.3.1"}, "notes": ["A carrier's mass is the harmonic mean over directions.", "The distance to the next band is the least at one k-point, among the states within 0.1 eV of the edge.", "Coordinates of k are in the reciprocal axes of the conventional cell.", "The remaining notes are on the crystal's structure and ground state.", "r²SCAN+rVV10 puts Cu's and Ag's filled d levels too high, so such a compound's gap is typically 0.6 to 1.1 eV too narrow, and can close."], "caution": "Some of these results are doubtful; see the notes after them.", "structure": {"cell": {"a": 5.931, "c": 11.221}, "sites": [["Ag", "2a", 0, 0, 0], ["Ag", "4d", 0, 0.5, 0.25], ["P", "2b", 0, 0, 0.5], ["Se", "8i", 0.2183, 0.2183, 0.386]], "relaxed_in": "r²SCAN+rVV10", "starting_structure": "a calculated one from the Open Quantum Materials Database"}, "values": {"electron_mass_mₑ": 0.13, "electron_masses_by_direction_mₑ": {"in the ab plane": 0.12, "along c": 0.14}, "electron_density_of_states_mass_mₑ": 0.12, "effective_density_of_conduction_states_at_300_K_per_cm3": 1e+18, "conduction_bottom_at": "Γ", "distance_to_the_next_conduction_band_eV": 1.5, "hole_mass_mₑ": 0.89, "hole_masses_by_direction_mₑ": {"in the ab plane": 0.71, "along c": 1.8}, "hole_density_of_states_mass_mₑ": 3.1, "effective_density_of_valence_states_at_300_K_per_cm3": 1.3e+20, "valence_top_at": "near k = (0.58, 0, 0)", "distance_to_the_next_valence_band_eV": 0.14}, "ground_state": {"method": "r²SCAN+rVV10", "program": "dft", "energy_above_hull_meV_per_atom": 41, "magnetic_order": "none"}, "notes_on_the_results": {"notes": ["The gap of these bands, 0.62 eV, is well under HSE06's with spin–orbit coupling, 1.27, so a light band's mass is probably too light.", "The remaining notes are on the crystal's structure and ground state.", "Another structure of this formula, one from the Materials Project in space group Pmn2_1, lies 26 meV per atom below the crystal."], "on_the_method": {"known_error": "These bands' gap is far from HSE06's, which our tests don't cover, and a light band's mass can then be off by a factor of two or more."}}, "run_times": {"this_property": ["r²SCAN+rVV10 single point with band energies (8 atoms, 147 k-points, bands at 30 k-points): 18 s on 4 vCPUs (AMD EPYC).", "r²SCAN+rVV10 single point with band energies, 5 runs (8 atoms, 147 k-points): from 14 s (bands at 179 k-points) to 25 s (bands at 320 k-points) on 16 vCPUs (AMD EPYC), summing to 92 s.", "BoltzTraP2, band interpolation and Boltzmann transport (8 atoms, 4 bands, 558 irreducible k-points): 12 s on 4 vCPUs (Intel Xeon).", "Together these used 27 vCPU-minutes."]}}